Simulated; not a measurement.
{"formula": "Sr2NiPtO6", "space_group": "Cm", "property": "relaxed structure and formation energy", "method": {"name": "r²SCAN+U (U = 2.4 eV on Ni)", "program": "our DFT code", "known_error": "On oxides and halides with a U in our tests, it missed measured formation enthalpies by 0.03 eV per atom and volumes by 1% on average. Its competing phases and elements may have used any of our builds. Put on one zero, their energies agreed within 0.13 meV per atom in nine of ten, but about one magnetic run in fifty ended in another state."}, "notes": ["A learned potential took the relaxation's first steps, and DFT finished it. No distortion of lower symmetry was looked for, except any that an order of spins or orbitals brings, so the crystal may be unstable against one.", "The values with spin–orbit coupling rest on a further run, with no atom moved and the spins started along c. All the others leave it out. In our tests on six compounds, our DFT code and VASP differed by 0.01 eV per atom on average in the coupling's effect on the formation energy.", "The hull is built from a list of measured and predicted phases of these elements, in the same method. Most of those were relaxed by a learned potential and then loosely by DFT, which in a few left the potential's cell as it was.", "The energies of the metals with a U, and of O₂, F₂ and Cl₂, each have a shift that is fitted to measured formation enthalpies.", "The states at the Fermi level are averaged over about 0.1 eV.", "A label such as Sr1 counts that element's sites, in the structure's order.", "The crystal's structure is within 0.1 Å of space group C2/m.", "The formation energy is relative to fcc Sr (ferromagnetic in r²SCAN, unlike the real metal; the moments lower that metal by about 8 meV per Sr atom), Ni's fitted energy, fcc Pt and O₂'s fitted energy.", "Our list of phases has no other structure of this formula, so none was compared.", "Its two gaps alone don't show whether spin–orbit coupling has inverted the bands.", "The magnetic orders were compared without spin–orbit coupling, which is strong on Pt, and can change which is lowest.", "r²SCAN+U can choose the wrong magnetic order, or give one to a crystal that really has none."], "caution": "Some of these results are doubtful; see the notes after them.", "values": {"formation_energy_eV_per_atom": -1.798, "energy_above_hull_meV_per_atom": 42, "band_gap_eV": 0.0, "states_at_fermi_level_per_eV_per_atom": 0.51, "unenhanced_sommerfeld_coefficient_mJ_per_K2_per_mol_of_atoms": 1.21, "density_g_per_cm3": 7.13, "volume_Å3_per_atom": 12.22, "magnetic_order": "antiferromagnetic", "kind_of_order_is_decided_in_this_method": false, "net_moment_μB_per_formula_unit": 0.0, "formation_energy_with_spin_orbit_eV_per_atom": -1.821, "band_gap_with_spin_orbit_eV": 0.06, "dimensions_of_bonding": 3, "is_polar": false, "nearest_neighbours_Å": {"Pt–O": 1.94, "Ni–O": 2.02, "Sr–O": 2.47}, "neighbours": {"Sr1 and Sr2": "11 O at 2.47 to 2.99 Å [1 more O at 3.15 to 3.19 Å]", "Ni": "6 O (1 at 2.02, 3 at 2.03 and 2 at 2.04 Å) [NiO₆ octahedron, angles 87 to 93°]", "Pt": "6 O (1 at 1.94, 2 at 1.95 and 3 at 1.96 Å) [PtO₆ octahedron]", "O1": "1 Pt at 1.94 Å, 1 Ni at 2.03 Å (Pt–O–Ni 161°) and 3 Sr (1 at 2.50 and 2 at 2.79 Å)", "O2": "1 Pt at 1.96 Å, 1 Ni at 2.02 Å (Pt–O–Ni 158°) and 3 Sr (1 at 2.47 and 2 at 2.79 Å)", "O3 and O4": "1 Pt at 1.95 to 1.96 Å, 1 Ni at 2.03 to 2.04 Å (Pt–O–Ni 164 to 166°) and 4 Sr (2 at 2.59 to 2.61 and 2 at 2.96 to 2.99 Å)"}, "shortest_distances_of_other_pairs_Å": {"Sr–Ni": 3.37, "Sr–Pt": 3.39, "Sr–Sr": 3.9, "Ni–Pt": 3.9}, "lowest_mixture_of_other_formulas": [{"formula": "SrNiO3", "space_group": "Pnma", "share_of_atoms": 0.5, "formation_energy_eV_per_atom": -1.87, "structure_is_from": "our own calculations"}, {"formula": "SrPtO3", "space_group": "Cmcm", "share_of_atoms": 0.5, "formation_energy_eV_per_atom": -1.81, "structure_is_by_analogy": true}], "energy_above_that_mixture_meV_per_atom": 42}, "structure": {"cell": {"a": 9.635, "b": 5.528, "c": 5.655, "beta": 125.77}, "sites": [["Sr", "2a", 0, 0, 0], ["Sr", "2a", 0.4985, 0, 0.5038], ["Ni", "2a", 0.7477, 0, 0.2486], ["Pt", "2a", 0.2488, 0, 0.75], ["O", "2a", 0.0038, 0, 0.4466], ["O", "2a", 0.4941, 0, 0.0628], ["O", "4b", 0.2164, 0.2471, 0.9615], ["O", "4b", 0.2844, 0.2462, 0.5431]], "relaxed_in": "r²SCAN+U (U = 2.4 eV on Ni)", "before_relaxation": {"source": "a calculated one from the Open Quantum Materials Database", "space_group": "R-3", "cell": {"a": 5.64, "c": 13.412}, "sites": [["Sr", "6c", 0, 0, 0.2495], ["Ni", "3a", 0, 0, 0], ["Pt", "3b", 0, 0, 0.5], ["O", "18f", 0.0069, 0.4446, 0.2499]]}}, "notes_on_the_results": {"notes": ["The crystal's relaxation began in space group R-3 with 10 atoms in the primitive cell, and didn't keep that symmetry.", "Through its 11 O, each Sr shares faces with 4 Sr, 3 Ni and 3 Pt, edges with 2 Sr, 1 Ni and 1 Pt, and corners with 10 Sr. Through its 6 O, Ni shares faces with 6 Sr, edges with 2 Sr, and corners with 6 Pt. Through its 6 O, Pt shares faces with 6 Sr, edges with 2 Sr, and corners with 6 Ni.", "The magnetic order is undecided, since the lowest states are too close to rank with confidence.", "Occupations of the d shells' natural orbitals, out of 1 for each spin, with U = 2.4 eV on Ni: Ni, majority 1.00 × 2, 0.99, 0.97 × 2 and minority 0.99 × 3, 0.15, 0.14.", "The electrons with a U may settle in several states, and this is the lowest that a search found in this cell.", "The crystal comes out as a metal with its U, which suits insulators: a U favours moments, and an order of charges or orbitals that would open a gap can be missed."]}, "run_times": {"relaxation_and_ground_state": ["The learned potential PET-OMat, first guess at the structure, which DFT may not use (10 atoms): 10 s on 4 vCPUs (AMD EPYC).", "Our DFT code, r²SCAN+U single point, 11 runs: from 8 s (10 atoms, 162 k-points, light settings) to 24 s (20 atoms, 24 k-points, spin-polarised, light settings) on 4 vCPUs (AMD EPYC), summing to 3.1 min.", "Our DFT code, r²SCAN+U single point, 9 runs (spin-polarised): from 13 s (20 atoms, 81 k-points, light settings) to 2.9 min (40 atoms, 196 k-points) on 16 vCPUs (AMD EPYC), summing to 6.1 min.", "Our DFT code, r²SCAN+U search for the lowest filling of the orbitals, 3 runs (spin-polarised, light settings): from 15 s to 32 s (both of those: 10 atoms, 3×3×3 k-mesh) on 4 vCPUs (AMD EPYC), summing to 63 s.", "Our DFT code, r²SCAN+U relaxation, 8 runs: from 13 s (10 atoms, 7×7×7 k-mesh, 7 steps) to 4.0 min (40 atoms, 100 k-points, spin-polarised, 8 steps) on 16 vCPUs (AMD EPYC), summing to 15 min.", "Our DFT code, r²SCAN+U single point with band energies (20 atoms, 405 k-points, bands at 436 k-points, spin-polarised): 3.1 min on 16 vCPUs (AMD EPYC).", "Our DFT code, r²SCAN+U single point with density of states (20 atoms, 96 k-points, 768-point k-mesh for the density of states, spin-polarised): 2.1 min on 16 vCPUs (AMD EPYC).", "Our DFT code, r²SCAN+U+SOC single point with density of states (20 atoms, 96 k-points, 768-point k-mesh for the density of states): 13 min on 16 vCPUs (AMD EPYC).", "Our DFT code, r²SCAN+U+SOC single point with band energies, 2 runs (20 atoms, 96 k-points): 5.5 min (bands at 15 k-points) and 21 min (with a search for the band edges over many further k-points) on 16 vCPUs (AMD EPYC).", "Together these used 18 vCPU-hours."]}}